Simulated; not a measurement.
{"formula": "MnNbO3F", "space_group": "P2_1/m", "property": "electronic permittivity and Born charges", "method": {"name": "HSE06 perturbation theory, with the ions held, on the structure from r²SCAN+U (U = 1.7 eV on Mn), in its magnetic order and averaged over that order's domains", "program": "dft", "known_error": "In our tests of HSE06 on 15 magnetic insulators, beside four in which it gave no value or didn't finish, the electronic permittivity was typically 6% from the measured one, and no crystal's mean error was much over 10%, except in two compounds of Eu, whose values were 20 and 51% too high."}, "notes": ["The indices and the reflectance, at normal incidence, hold well below the gap and above the vibrations, and the polarisability is by Clausius and Mossotti's relation. A single permittivity is a mean over directions, and the single index and the reflectance follow from the mean electronic permittivity. The principal indices are listed lowest first, and the birefringence is their spread.", "Tensors have x along a and y in the plane of a and b, and a Born tensor is that of the atom at its site's listed position, with a row for each direction of the field. An element's sites are numbered in the structure's order.", "The structure's stability wasn't tested in HSE06.", "The remaining notes are on the crystal's structure and ground state.", "In our tests on oxides of divalent Mn or Ni, the gap in r²SCAN with a U was mostly too narrow, by up to 1.8 eV.", "r²SCAN+U can choose the wrong magnetic order, or give one to a crystal that really has none."], "values": {"electronic_permittivity": 3.76, "refractive_index": 1.94, "principal_refractive_indices": [1.858, 1.963, 1.997], "birefringence": 0.138, "reflectance_below_the_gap": 0.102, "electronic_polarisability_Å3_per_formula_unit": 8.85, "electronic_permittivity_tensor": [[3.53, 0, -0.19], [0, 3.85, 0], [-0.19, 0, 3.91]], "born_charges_e": [{"site": "Mn", "mean": 2.68, "tensor": [[2.55, 0, -0.23], [0, 2.53, 0], [-0.34, 0, 2.97]]}, {"site": "Nb", "mean": 5.6, "tensor": [[5.02, 0, -0.27], [0, 6.47, 0], [-0.28, 0, 5.3]]}, {"site": "O1", "mean": -2.26, "tensor": [[-3.26, 0, 0.83], [0, -1.63, 0], [0.87, 0, -1.88]]}, {"site": "O2", "mean": -1.88, "tensor": [[-0.85, 0, 0.17], [0, -0.91, 0], [-0.07, 0, -3.89]]}, {"site": "O3", "mean": -2.69, "tensor": [[-1.31, 0, -0.52], [0, -5.05, 0], [-0.43, 0, -1.71]]}, {"site": "F", "mean": -1.46, "tensor": [[-2.15, 0, 0.03], [0, -1.42, 0], [0.25, 0, -0.8]]}]}, "structure": {"cell": {"a": 6.529, "b": 3.695, "c": 6.894, "beta": 111.55}, "sites": [["Mn", "2e", 0.1476, 0.25, 0.2027], ["Nb", "2e", 0.3303, 0.25, 0.783], ["O", "2e", 0.0947, 0.25, 0.8808], ["O", "2e", 0.1954, 0.25, 0.5087], ["O", "2e", 0.5757, 0.25, 0.14], ["F", "2e", 0.6493, 0.25, 0.7556]], "relaxed_in": "r²SCAN+U (U = 1.7 eV on Mn)", "starting_structure": "a calculated one from the Open Quantum Materials Database"}, "ground_state": {"method": "r²SCAN+U", "program": "dft", "energy_above_hull_meV_per_atom": 35, "magnetic_order": "antiferromagnetic"}, "notes_on_the_results": {"notes": ["The remaining notes are on the crystal's structure and ground state.", "The crystal's relaxation began in space group P-1 with 12 atoms in the primitive cell, and ended within 0.03 Å of the higher symmetry of space group P2_1/m."]}, "run_times": {"this_property": ["HSE06 single point (24 atoms, 16 k-points, spin-polarised): 61 s on 16 vCPUs (Intel Xeon).", "HSE06 DFPT permittivity and Born charges with their ground state (24 atoms, 16 k-points, further k-points of its own for the field's response, spin-polarised): 3.3 min on 32 vCPUs (AMD EPYC).", "Together these used 2.0 vCPU-hours."]}}